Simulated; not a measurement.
{"formula": "RbBr", "space_group": "Fm-3m", "property": "sound speeds, the Debye temperature, and rough estimates of the thermal conductivity", "method": {"name": "Christoffel's equation for sound, starting from the crystal as relaxed in BEEF-vdW", "program": "VASP 6.6.1", "run_in": "BEEF-vdW", "by_quantity": ["Debye temperature, longitudinal speed of sound, transverse speed of sound: BEEF-vdW, from the elastic constants"], "in_general": "The elastic constants, from strained cells in the ground state's own method, give the speeds and the Debye temperature. Cahill's model gives the conductivity of a glass, and Slack's formula a rough one for the crystal, with no scattering calculated and the anharmonicity guessed from Poisson's ratio. In our test on 51 measured crystals, with r²SCAN's elastic constants, Slack's was typically off by a factor of 2.6, either way. The ground state's own program gives the stresses. Our own scripts fit the elastic constants to them, and apply the published formulas."}, "values": {"longitudinal_sound_speed_of_a_polycrystal_in_km/s": 2.59, "shear_sound_speed_of_a_polycrystal_in_km/s": 1.45, "Debye_mean_of_the_sound_speeds_in_km/s": 1.57, "highest_sound_speed_in_any_direction_in_km/s": 3.04, "lowest_sound_speed_in_any_direction_in_km/s": 1.15, "acoustic_impedance_of_a_polycrystal_in_MRayl": 8.0, "Debye_temperature_from_the_elastic_constants_in_K": 131, "least_lattice_thermal_conductivity_at_300_K_by_Cahill's_model_in_W/(m_K)": 0.24, "lattice_thermal_conductivity_at_300_K_by_Slack's_formula_in_W/(m_K)": 1.7}, "structure": {"cell": {"a": 7.091}, "sites": [["Rb", "4a", 0, 0, 0], ["Br", "4b", 0.5, 0.5, 0.5]], "relaxed_in": "BEEF-vdW", "starting_structure": "a measured one from the Crystallography Open Database"}, "notes_on_the_results": {"notes": ["Sound, from the elastic constants by VASP's BEEF-vdW: in a polycrystal 2.59 km/s lengthwise and 1.45 in shear, from a bulk modulus of 12.1 GPa, a shear modulus of 6.5 GPa and a density of 3.08 g/cm³. Its acoustic impedance is 8.0 MRayl.", "The three waves' speeds in km/s are 3.04, 1.15 and 1.15 along a. Over all directions they range from 1.15 to 3.04.", "Debye temperature: 131 K, from a mean speed of 1.57 km/s, which is over the single crystal's directions and weights the slowest waves most.", "Cahill's model gives 0.24 W/(m K) at 300 K for the conductivity that its lattice would have as a glass, which is roughly the least that it could have.", "Slack's formula gives 1.7 W/(m K) at 300 K, for 2 atoms in the primitive cell and a Grüneisen parameter of 1.61, which is only guessed from Poisson's ratio, 0.27. No scattering of phonons was calculated."]}, "run_times": {"this_calculation": ["The learned potential PET-OMat, finite-difference Hessian to precondition DFT's relaxation, 2 runs (2 atoms): 1 s each on 4 vCPUs (Intel Xeon).", "VASP, BEEF-vdW relaxation in a fixed cell for the elastic constants, 2 runs (2 atoms, 6×6×6 k-mesh, 1 step): 26 to 30 s each on 16 vCPUs (AMD EPYC).", "Together these used 15 vCPU-minutes."]}}